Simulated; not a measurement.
{"material": "amorphous SiO₂/largely crystalline HfO₂ with an oxide layer of 75% Li and 25% Sr", "family": "dipole layers between amorphous silica and largely crystalline hafnia", "design": {"dopant": "Sr", "codopant": "Li", "share": 75}, "added_cations_1e14_per_cm2": {"Li": 5.44, "Sr": 1.81}, "method": "Learned potentials made this structure. NEP89 quenched the two films, and PET-MAD relaxed them, and then, with every mass set to 25 u, melted the middle of the stack at 5000 K, held it at 3200 K for 4.5 ps, cooled it to 1400 K in 9 ps and then to 100 K, and relaxed it. r²SCAN at 500 eV (PAW, Γ point, dipole correction) then relaxed it for up to 12 steps, towards 0.12 eV/Å. Atoms tagged 0 stayed where the potentials put them, and those tagged 2 moved as one body. The undoped stacks' and crystalline oxides' values were calculated beforehand in the DFT code, with the same PAW files. A threshold shift is the vacuum step of a blank, which is the same stack with a layer of HfO₂, less this stack's.", "check_against_measurements": "This method missed its check: for six elements, differences between mean shifts were 0.32 V off, where 0.25 was allowed and predicting no change gives 0.44. That supports a large change's direction, and not its size. The other quantities are unchecked. No measured shift was compared for Li. Measured with Sr alone, in other stacks: the most negative of five caps of unknown dose (Kirsch et al., Applied Physics Letters, 2008), whose shifts were 0.25 to 0.6 V in size (Sivasubramani et al., VLSI Symposium 2007).", "limits": "There is no silicon channel, gate metal or fixed charge, and the layer was put at the interface by hand. The potentials have no explicit long-range electrostatics. PET-MAD's energies favour large dipoles more than r²SCAN's do, so it probably exaggerates differences between layers. The slab's free faces can set its gap. The melt's height is fixed by an assumed volume for each oxide, which the added thickness mostly repeats.", "note": "This is one small glass. Its step scatters from glass to glass by 0.6 to 1.2 V, depending on the layer, so only the mean of many is a prediction. A state's shares are as the DFT code divides it among the atoms, and another division would give other shares.", "zero_of_the_shifts": "The blank only adds HfO₂ to HfO₂, which should shift nothing, yet its vacuum step lies 0.26 ± 0.05 V from that of the stack with no layer, for an unknown cause. So the zero of these shifts is unsure by about that much, and those from the blank were mostly more negative than the measured ones.", "threshold_shift_of_all_cells_V": {"mean": -1.035, "standard_error": 0.076, "cells": 128, "mean_from_the_stack_with_no_layer": -0.77}, "r2SCAN": {"vacuum_step_hafnia_less_silica_eV": -1.371, "slab_gap_eV": 3.429, "highest_filled_state_shares": {"Si": 0.0, "O": 0.94, "Hf": 0.05, "Li": 0.0, "Sr": 0.0}, "lowest_empty_state_shares": {"Si": 0.0, "O": 0.37, "Hf": 0.63, "Li": 0.0, "Sr": 0.0}, "threshold_shift_V": 0.211, "largest_force_left_eV_per_angstrom": 0.103, "dopants": {"Li": {"effective_coordination_number": 3.03, "oxygen_bond_angstrom": 1.947, "share_of_its_oxygens_on_Si": 0.47, "share_of_its_oxygens_on_Hf": 0.71}, "Sr": {"effective_coordination_number": 5.11, "oxygen_bond_angstrom": 2.565, "share_of_its_oxygens_on_Si": 0.7, "share_of_its_oxygens_on_Hf": 0.6}}, "Si_O_Si_bridges": 41, "oxygens_on_one_Si": 15, "O_O_bonds": 0}, "structure_from_the_learned_potentials": {"cell_angstrom": [10.5, 10.5, 28.0], "elements": "Si Si O O Si O Si O Si Si O O O O O O Si O O Si O O Si O O O O O Si O O O O Si O O Si Si O O Si O Si Si O O Si Si O O O O O O Si O O O O O O O Si O O Si O Si Si O O Si O O O O O O Hf O Hf O O O Hf O O O O O O O Hf O O Hf O O O Hf O Hf Hf Hf Hf O Hf O Hf Hf O Hf O O O O O Hf O O Hf Hf O O Hf Hf O O O O O O O O O Hf Hf O O O Hf O Hf Hf Li O Li Li Sr Sr Li O Li O O Li O", "tags": "0101000011100001110111100100111111100110000111000101011000111001111011102221111221112111112212221111212212212112212121122121211112111222112111121111111111111", "positions_angstrom": [[4.026, 0.804, 6.073], [7.898, 4.47, 11.024], [7.85, 9.579, 5.227], [7.958, 5.737, 9.944], [6.425, 9.243, 5.985], [7.815, 1.216, 8.441], [9.622, 6.257, 5.902], [5.628, 2.714, 8.721], [5.02, 8.076, 10.858], [1.69, 3.279, 10.085], [1.86, 5.632, 11.722], [0.784, 2.546, 5.382], [5.471, 4.987, 5.434], [0.204, 5.222, 5.202], [9.85, 6.064, 7.521], [6.062, 7.585, 9.706], [6.892, 2.047, 9.487], [2.017, 9.933, 9.53], [6.724, 6.075, 7.494], [6.591, 6.168, 9.131], [0.384, 4.171, 9.632], [3.227, 3.89, 9.982], [10.358, 3.256, 12.57], [9.876, 7.841, 5.556], [8.093, 5.905, 5.393], [4.76, 9.667, 10.738], [2.8, 4.302, 5.322], [1.184, 4.244, 7.395], [6.44, 9.901, 17.051], [6.305, 1.204, 10.705], [1.529, 6.344, 9.061], [1.901, 1.942, 9.239], [9.923, 1.768, 13.022], [4.572, 3.949, 9.023], [5.463, 5.121, 9.651], [3.598, 0.368, 7.607], [8.024, 10.09, 8.351], [2.09, 6.705, 10.572], [5.589, 7.819, 12.386], [4.524, 2.376, 5.917], [1.084, 0.961, 5.686], [5.212, 10.276, 5.601], [9.383, 9.387, 5.797], [8.893, 9.565, 11.239], [9.357, 4.289, 11.803], [4.075, 1.701, 11.816], [1.238, 4.073, 5.783], [2.177, 0.593, 8.396], [4.113, 4.438, 7.574], [5.292, 2.952, 14.107], [6.049, 7.687, 5.586], [3.612, 7.292, 10.603], [2.629, 0.649, 5.205], [8.212, 9.421, 9.789], [8.621, 0.902, 13.473], [6.734, 9.429, 7.587], [9.28, 9.691, 7.402], [1.032, 0.646, 7.273], [7.872, 3.162, 10.074], [1.249, 2.935, 11.665], [1.098, 7.932, 11.037], [10.432, 10.447, 5.104], [4.257, 4.004, 6.017], [8.101, 0.208, 12.085], [6.754, 4.606, 12.096], [1.411, 9.545, 11.013], [10.388, 10.131, 11.058], [0.467, 5.274, 8.415], [5.101, 0.525, 11.58], [8.598, 8.266, 12.168], [2.233, 9.904, 12.333], [6.55, 6.152, 5.9], [5.495, 9.847, 22.084], [7.96, 8.428, 20.741], [2.945, 9.971, 22.197], [4.083, 1.866, 16.251], [0.129, 4.089, 13.925], [0.188, 1.175, 20.156], [4.25, 4.03, 15.321], [10.468, 9.999, 22.24], [9.796, 1.424, 21.887], [5.637, 0.01, 13.081], [0.152, 8.304, 20.131], [7.83, 5.18, 16.75], [9.563, 4.762, 21.754], [5.934, 9.569, 15.352], [8.753, 10.056, 14.396], [8.125, 6.638, 19.032], [7.271, 7.122, 14.491], [0.186, 4.914, 20.024], [3.056, 6.628, 22.125], [7.984, 4.576, 20.57], [3.532, 1.367, 18.107], [0.56, 3.087, 22.034], [8.429, 6.454, 22.215], [6.716, 10.032, 20.514], [7.535, 1.859, 14.117], [2.722, 8.204, 16.46], [5.315, 5.258, 20.021], [7.084, 8.825, 13.606], [5.524, 1.372, 20.278], [3.637, 8.44, 18.21], [4.2, 8.311, 21.636], [1.889, 3.083, 20.508], [5.776, 1.191, 14.874], [2.712, 8.338, 20.221], [1.601, 10.034, 20.591], [1.593, 2.431, 18.348], [4.251, 1.124, 21.888], [10.282, 1.583, 18.035], [0.172, 4.827, 16.779], [9.622, 8.103, 21.792], [0.369, 6.514, 22.096], [4.939, 6.888, 17.631], [2.79, 4.876, 20.28], [5.413, 4.41, 16.981], [5.777, 1.815, 22.896], [4.027, 5.049, 18.332], [8.95, 3.031, 18.251], [8.647, 3.034, 22.596], [6.926, 6.403, 20.698], [9.202, 5.081, 18.125], [8.035, 0.944, 21.166], [0.234, 1.767, 16.073], [4.319, 5.012, 21.79], [6.359, 6.393, 16.223], [7.291, 8.351, 16.967], [2.353, 10.136, 18.568], [4.936, 5.86, 14.782], [3.476, 3.088, 21.959], [10.139, 7.207, 17.475], [9.819, 10.154, 17.71], [2.438, 6.58, 18.525], [5.548, 6.84, 22.072], [2.73, 1.22, 20.367], [1.683, 6.538, 20.527], [1.096, 3.499, 15.597], [5.265, 8.427, 19.926], [6.008, 4.367, 22.576], [3.947, 3.111, 18.883], [1.394, 6.627, 16.593], [6.794, 0.994, 16.629], [8.828, 8.484, 18.322], [6.837, 2.881, 21.656], [6.132, 6.004, 13.172], [1.279, 6.839, 14.677], [2.47, 1.276, 12.502], [5.665, 3.096, 12.339], [3.25, 8.136, 14.01], [10.256, 6.508, 12.902], [7.14, 2.972, 17.247], [2.601, 3.413, 14.316], [2.537, 4.188, 12.606], [4.862, 10.026, 17.688], [2.694, 4.79, 16.599], [9.953, 10.387, 15.798], [7.276, 10.022, 18.6]]}, "structure_after_r2SCAN": {"cell_angstrom": [10.5, 10.5, 28.0], "elements": "Si Si O O Si O Si O Si Si O O O O O O Si O O Si O O Si O O O O O Si O O O O Si O O Si Si O O Si O Si Si O O Si Si O O O O O O Si O O O O O O O Si O O Si O Si Si O O Si O O O O O O Hf O Hf O O O Hf O O O O O O O Hf O O Hf O O O Hf O Hf Hf Hf Hf O Hf O Hf Hf O Hf O O O O O Hf O O Hf Hf O O Hf Hf O O O O O O O O O Hf Hf O O O Hf O Hf Hf Li O Li Li Sr Sr Li O Li O O Li O", "tags": "0101000011100001110111100100111111100110000111000101011000111001111011102221111221112111112212221111212212212112212121122121211112111222112111121111111111111", "positions_angstrom": [[4.026, 0.804, 6.073], [7.966, 4.521, 10.983], [7.85, 9.579, 5.227], [7.997, 5.773, 9.89], [6.425, 9.243, 5.985], [7.815, 1.216, 8.441], [9.622, 6.257, 5.902], [5.628, 2.714, 8.721], [5.041, 8.14, 10.801], [1.718, 3.299, 10.052], [1.835, 5.668, 11.69], [0.784, 2.546, 5.382], [5.471, 4.987, 5.434], [0.204, 5.222, 5.202], [9.85, 6.064, 7.521], [6.045, 7.604, 9.644], [6.916, 2.078, 9.474], [2.033, 9.912, 9.493], [6.724, 6.075, 7.494], [6.603, 6.18, 9.118], [0.388, 4.162, 9.615], [3.24, 3.926, 9.96], [10.436, 3.322, 12.53], [9.876, 7.841, 5.556], [8.093, 5.905, 5.393], [4.76, 9.731, 10.667], [2.8, 4.302, 5.322], [1.184, 4.244, 7.395], [6.684, 10.089, 16.896], [6.36, 1.238, 10.706], [1.519, 6.366, 9.062], [1.923, 1.942, 9.241], [10.015, 1.808, 12.891], [4.591, 3.961, 9.015], [5.49, 5.121, 9.651], [3.598, 0.368, 7.607], [8.024, 10.09, 8.351], [2.086, 6.753, 10.566], [5.681, 7.933, 12.304], [4.524, 2.376, 5.917], [1.084, 0.961, 5.686], [5.212, 10.276, 5.601], [9.383, 9.387, 5.797], [8.949, 9.569, 11.189], [9.418, 4.344, 11.773], [4.083, 1.798, 11.694], [1.238, 4.073, 5.783], [2.177, 0.593, 8.396], [4.113, 4.438, 7.574], [5.461, 3.114, 13.957], [6.049, 7.687, 5.586], [3.618, 7.344, 10.638], [2.629, 0.649, 5.205], [8.206, 9.409, 9.778], [8.748, 0.942, 13.401], [6.734, 9.429, 7.587], [9.28, 9.691, 7.402], [1.032, 0.646, 7.273], [7.902, 3.199, 10.049], [1.324, 2.99, 11.64], [1.12, 7.989, 11.053], [10.432, 10.447, 5.104], [4.257, 4.004, 6.017], [8.127, 0.173, 12.076], [6.824, 4.696, 12.047], [1.425, 9.597, 10.981], [10.408, 10.198, 10.975], [0.467, 5.274, 8.415], [5.093, 0.595, 11.512], [8.705, 8.275, 12.114], [2.248, 10.026, 12.275], [6.55, 6.152, 5.9], [5.744, 10.075, 21.893], [8.21, 8.656, 20.551], [3.194, 10.199, 22.006], [4.252, 2.057, 16.094], [0.225, 4.119, 13.898], [0.436, 1.41, 19.969], [4.458, 4.246, 15.145], [10.717, 10.227, 22.05], [10.046, 1.652, 21.697], [5.594, 0.098, 13.022], [0.399, 8.512, 19.943], [8.073, 5.342, 16.574], [9.812, 4.99, 21.564], [6.155, 9.718, 15.235], [8.96, 10.132, 14.334], [8.36, 6.833, 18.843], [7.475, 7.252, 14.358], [0.427, 5.141, 19.832], [3.305, 6.856, 21.934], [8.234, 4.804, 20.38], [3.773, 1.574, 17.96], [0.809, 3.315, 21.843], [8.678, 6.682, 22.024], [6.965, 10.26, 20.324], [7.646, 1.91, 13.981], [2.936, 8.406, 16.284], [5.568, 5.464, 19.838], [7.189, 8.96, 13.507], [5.773, 1.6, 20.088], [3.856, 8.651, 18.015], [4.449, 8.539, 21.445], [2.138, 3.311, 20.318], [5.87, 1.343, 14.748], [2.961, 8.566, 20.031], [1.85, 10.262, 20.4], [1.818, 2.635, 18.131], [4.5, 1.352, 21.697], [10.514, 1.742, 17.852], [0.414, 5.004, 16.643], [9.871, 8.331, 21.602], [0.618, 6.742, 21.906], [5.162, 7.097, 17.465], [3.039, 5.104, 20.09], [5.646, 4.605, 16.8], [6.026, 2.043, 22.705], [4.262, 5.252, 18.15], [9.196, 3.204, 18.063], [8.896, 3.262, 22.406], [7.175, 6.631, 20.507], [9.428, 5.26, 17.959], [8.284, 1.172, 20.976], [0.486, 1.879, 15.9], [4.568, 5.24, 21.599], [6.584, 6.564, 16.08], [7.512, 8.524, 16.83], [2.578, 10.362, 18.389], [5.11, 6.081, 14.646], [3.725, 3.316, 21.768], [10.366, 7.392, 17.3], [10.098, 10.31, 17.553], [2.677, 6.801, 18.35], [5.797, 7.068, 21.881], [2.979, 1.448, 20.176], [1.932, 6.766, 20.336], [1.336, 3.633, 15.515], [5.526, 8.639, 19.752], [6.257, 4.595, 22.385], [4.151, 3.326, 18.736], [1.617, 6.798, 16.445], [6.969, 1.189, 16.466], [9.068, 8.673, 18.156], [7.086, 3.109, 21.466], [6.281, 6.15, 13.06], [1.473, 6.978, 14.542], [2.467, 1.399, 12.406], [5.674, 3.208, 12.165], [3.408, 8.287, 13.835], [10.279, 6.548, 12.964], [7.444, 3.167, 16.968], [2.784, 3.627, 14.18], [2.665, 4.258, 12.448], [5.106, 10.218, 17.543], [2.931, 4.985, 16.47], [10.288, 10.508, 15.626], [7.542, 10.238, 18.417]]}, "run_times": ["melt and quench of 2 cells with the learned potential PET-MAD, 64 runs (157 atoms): 3,216 to 5,076 s each on 4 vCPUs (AMD EPYC).", "r²SCAN relaxation, 128 runs (157 atoms): 80 to 782 s each on 16 vCPUs (AMD EPYC, Intel Xeon).", "HSE06 single point, 4 runs (157 atoms): 375 to 654 s each on 16 vCPUs (AMD EPYC)."]}